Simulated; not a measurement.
{"film": "ZrSi2", "face": "ZrSi₂(021)", "precursor": "ZrCpCl3", "co_reactants": ["Si3H8"], "abbreviations": {"CpH": "cyclopentadiene, C5H6", "Cp": "cyclopentadienyl, C5H5"}, "about": "A calculated cycle of thermal atomic layer deposition (ALD), in growth on one face of the film itself, so it says nothing of nucleation on another material. Its values are calculated, and use a measurement only where they say so. The precursor and the process may never have been tried, and volatility wasn't calculated. * marks an adsorbed species, (g) a gas and (s) a solid. Formulas show which atoms are joined, and no multiple bonds.", "caveat": "In rev-vdW-DF2's tests of this slab with Cl, CO and an adatom, a finer k-mesh than the energies' moved an energy of adsorption by up to 0.02 eV (1.3%), a wider cell (where the site was the same) by 0.03 eV (2.3%), and more held layers by 0.10 eV (7.1%), where the percentages are of those energies' mean size. By rev-vdW-DF2's static energies this ending would take up more Si even at the film's Si-poor limit, so a lone fragment here binds to a face that would probably be partly covered.", "series": ["Thermal ALD on ZrSi₂(021) with Si3H8, in which the metal's precursor changes", "Thermal ALD on ZrSi₂(021) from ZrCpCl3, in which the co-reactant changes", "Thermal ALD from ZrCpCl3 and Si3H8, in which the film or its face changes"], "conditions": "ZrCpCl3 at 10 Pa for 2 s, then Si3H8 at 100 Pa for 10 s, each followed by 5 s in vacuum.", "method": {"slab": "The slab was cut from the crystal at rev-vdW-DF2's lattice (a = 3.698, b = 14.789, c = 3.674 Å), and is 8.9 Å thick, with its lowest 56% of atoms held and Si outermost. In rev-vdW-DF2 it had the lowest surface energy, by only 2.8%, of 36 endings of 9 low-index faces that aren't polar, each in its smallest cell, at chemical potentials midway between those of the film's equilibria with its two neighbouring solids.", "dft": "Plane-wave PAW DFT in our DFT code. Each adsorbed fragment and each step was calculated alone on a slab about 11 to 14 Å wide. Learned potentials proposed poses and paths, and rev-vdW-DF2 gave the structures and the adsorbates' harmonic vibrations. r²SCAN+rVV10, optB88-vdW and RPBE are single points on those. optB88-vdW is close kin to rev-vdW-DF2, so their agreement shows little. RPBE has no dispersion, and can leave a molecule unbound on those structures, which acts as a false barrier to its landing, so its kinetics means little for bulky precursors.", "network": "The steps were listed by rule: the loss of each ligand, the scissions of small fragments, chosen transfers of H and of ligands, and the ways to volatile products. A step outside that list may be faster. A metal complex or silane that any of our cycles doses is taken only in the pose in which it lands, even where a step makes it on the face. Some have a form that is lower by 0.2 to about 2 eV, so such a step can be far too slow. A larger ligand breaks down only by the one or two routes that a rough search with the learned potential PET-MAD found easiest, and takes H in one order. That choice matters: for one Ru precursor, adding other cycles' carbon fragments cut the growth 7 to 600 times, and the precursor's own deposition thousands of times.", "rates": "Harmonic transition-state theory, on the adsorbates' own modes less a saddle's lowest, with those under 50 cm⁻¹ raised to that, and ideal gases with their full entropy. There's no tunnelling, and equivalent paths count once. Diffusion and a molecule's landing in its adsorbed state are assumed to have no barrier. An atom joins or leaves a solid, with no barrier, as a bare adatom. On a flat face a lone one usually lies well above the solid, so the last ligand may leave more easily at a real step or island. A metal atom can also do so with one of the face's O, as at a kink, and in a further run with one halogen. Either can give etching, which may or may not be real. Where DFT's layers of a compound film's own elements, or of Al or Zn, gather into islands, atoms also pass straight between those and the solids, which can speed etching as well as growth, though a step's values are a lone adatom's. Other atoms first have to leave theirs.", "simulation": "Our own mean-field rate equations, with 15 sites a nm² and nothing fitted to measurements, ran from the clean face for up to 100 cycles. Residues can go on building up for thousands, so even a growth that isn't marked as still changing may later fall, or stop. By-products never return, one with a metal, Si or B but no C or H leaves no faster than its vapour pressure in that functional allows (where it isn't also a reactant, and the calculated solids and 100 Pa of O2 can make it up; RPBE's is often many powers of ten above the others', and can give false etching), and the face keeps its structure. In a cycle, residues stay on top and block the face, and a solid that their chemical potentials favour is only noted. The precursor was also run by itself, on the steps that all its cycles on this face share, and once more with its metal's carbides, nitrides, oxides and phosphides free to grow and one atomic layer of the film within reach. Any carbon of its own can also become graphite, with no barrier, in a third such run, and in no other. In those three its own O, and its N except on a nitride, are crowded as its other fragments are. No other solid has a surface of its own, so the model can miss the growth of an oxide that ends a real window. The cycles ended sooner only where they repeated exactly, or were very slow to integrate. Any others are marked as still changing if their deposit varied by over 5% plus 0.005 atoms a nm² in the last 30, unless they swing. A swing's mean can depend on the time steps. The metal and each calculated compound of the film's two elements can grow, with no barrier to nucleation or to mixing, though a bare metal atom reaches a compound only through its pure solid, and one atomic layer of the earlier film can react in each cycle, or in the whole of a reactant's run by itself. Many windows rest on that depth. Si or B that nothing takes up stays adsorbed, so its dose limits itself by assumption. Bare foreign adatoms that are under 1e-20 a site name no solid, unless the face also holds islands of them, or bare carbon chains.", "crowding": "A fragment's binding weakens as in DFT's layers of it, or of one with the same two or more atoms other than H, and steeply beyond the densest, which a small cell can make too sharp for a large ligand. Any other, and NH3, is raised by the layer's spreading pressure times its van der Waals footprint, and if it's volatile by at most its binding. Any attraction in DFT's layers is left out, unless single atoms gather into islands. A gas with a calculated vapour pressure counts as volatile above 1e-4 Pa, a sharp switch that can itself start or stop the growth. Only this cycle's own layers lend their curves, so another cycle on this face may crowd the same fragment differently. A molecule that may lie on top of the layer takes almost no room, so one that evaporates slowly can pile up past a layer. A metal complex's saddle is raised as its reactants are, and any other by the mean of its two sides. There are no hydrogen bonds between unlike species, so NH3 and H2O are hindered too much. In 5678 of our rev-vdW-DF2 calculations of a fragment or a saddle in a layer of another, made after this rule was chosen, the mean rise was 0.52 eV, and 0.80 eV by this rule, whose mean error was 0.50 eV (77% of the rises' mean size). 40% of those layers were of O, CO, Cl or F, and 75% on pure metals. A full layer can jam, since a step's products need their whole size in it, which can give a false lack of growth. Growth can be very sensitive to those sizes: making one residue 7% smaller cut one cycle's a hundredfold, and giving fragments that differ only in H their own sizes, in place of one, moved some onsets by over 200 K, in several functionals alike. The model also assumes that H crowds only H, that bare metal atoms crowd only each other, that a co-reactant's own O, N, halogen, Si, B, Al or Zn species crowd only each other (but for O beside a halide or oxide precursor), and that all the rest crowd each other. In DFT's layers those groups do crowd each other. The assumption stands in for a real layer's defects and for reactions on top of it, so the groups' amounts can add up to more than a real face holds. One further run has a single group. Where a layer was calculated in two cells, and its lone fragment binds more strongly in the wider one than in the narrower, that gain is left out, as is any smaller repulsion."}, "checks_against_measurements": ["This model missed our pass mark against published processes (70% of each outcome right, and temperatures within 50 K, better than guessing their median and 75% in order). So did an earlier version, whose cases guided its changes. It ran at its own doses, on flat faces, and is fitted to no case, but wasn't built blind to any. Growth counted, self-limited or not, at any temperature that the paper tried, unless one foreign solid stayed favoured. The figures are rev-vdW-DF2's. Its new cases are too few for a pass. Of 6 processes that grew the metal, it grew it in 3, but all of those are just old cases with one more dose. In 6 that grew an oxide or a nitride, it grew no metal, but nothing else either. For 7 precursors, its temperatures of decomposition were a mean 219 K from the published ones (42% of the absolute temperature; +162 K with its sign), or 120 K (23%; +40 K) if their carbon can become graphite, against 85 K for guessing their median. Many of the published ones are only upper bounds, and one is disputed. On the old cases, which are no test of the changes, it grew the metal in 19 of the 24 that did (RPBE in 4, and rev-vdW-DF2 in 2 if every adsorbate crowds every other), and wrongly in 3 of the 11 that didn't. It was off by 78 K (16%; +58 K) in 18 lowest reported temperatures of growth, against 47 K for guessing, and by 267 K (50%; +255 K) in 8 of decomposition, or 126 K (24%; +37 K) with graphite, against 86 K. Temperatures outside 50 to 650 °C count as those ends, and without graphite 9 of the 15 precursors didn't decompose below 650 °C. Most of the processes that grew the metal burn the ligands of Ru, Rh or Ir, and none confirms the model's growth from a chloride, or of a silicide or an aluminide.", "The model also missed our pass mark on published processes for Co, Cu, Ni, Pt, W and four nitrides, with no silicide or aluminide among them. They were listed beforehand, but the model was then changed after runs on closely related cycles, and a few weren't calculated. In rev-vdW-DF2 it grew the metal in 13 of 15 that did (7 if every adsorbate crowds every other, and 4 in RPBE), though two of those were only a Cu precursor's own decomposition. The count stayed at 13 until more of nitrogen's steps were added, which made it 14, but that came after these results had been seen, so the gain is no test. It grew the metal in just 2 of 12 more that had been set aside as poorer tests. It grew a conducting nitride in 2 of 10 that did, and only from 450 °C. Of 28 that gave an oxide, another nitride or nothing, it wrongly grew the conductor in 11 (4 with that crowding), and nothing in 14. With O₂ or O₃ as the only co-reactant, all 12 processes of Co, Cu, Ni and W really gave oxides, but it gave the metal in 7. It was off by a mean 122 K (23% of the absolute temperature; +89 K with its sign) in 11 lowest reported temperatures of growth, most of all on the nitrides, against 79 K for guessing their median. In 11 temperatures of decomposition, many only bounds and none on Cu or Ni, it was off by 264 K (51%; +264 K), or 135 K (26%; +84 K) with graphite, against 66 K. Those figures count as 650 °C the 2 that didn't grow below that, and the 7 that didn't decompose (1 with graphite).", "Against the tabulated enthalpies of 26 whole reactions of 12 precursors (halides, carbonyls and RuO₄), for each molecule of precursor, the mean absolute error was 1.57 eV (47% of the mean size) in rev-vdW-DF2, 1.59 (47%) in r²SCAN+rVV10, 1.94 (57%) in optB88-vdW and 1.76 (52%) in RPBE. Every one was too far uphill in every method, so the methods' spread doesn't show this error. VASP repeated three of them in all but RPBE, and was a further 0.05 to 0.36 eV uphill (2% to 13% of the error). In rev-vdW-DF2, 93 differences between them of over 0.3 eV (5.1 on average) were 15% off, and 95% had the right sign. So rev-vdW-DF2 missed our pass mark (0.5 eV and 15%). For 3 that burn two precursors' ligands, the mean absolute error was 5.53 eV (8.9% of the mean size) in rev-vdW-DF2, 4.46 (7.1%) in r²SCAN+rVV10, 5.67 (9.1%) in optB88-vdW and 4.88 (7.8%) in RPBE. So rev-vdW-DF2 missed our pass mark (the same).", "Against 15 barriers of small molecules on Ru, Rh, Ir and NiAl, derived from measurements (three are those of functionals that match molecular beams, one of them RPBE), the mean absolute error was 0.41 eV (46% of the mean size) in rev-vdW-DF2, 0.50 (55%) in r²SCAN+rVV10, 0.35 (39%) in optB88-vdW and 0.16 (18%) in RPBE. On average rev-vdW-DF2 put the 7 from the gas 0.56 eV (77%) too low, the 5 splittings on the surface 0.29 eV (31%) too low and the 3 recombinations 0.28 eV (22%) too high. In rev-vdW-DF2, 29 differences between them of over 0.2 eV (0.87 on average) were 58% off, and 86% had the right sign. So rev-vdW-DF2 missed our pass mark (0.2 eV and 25%, with differences under 50% off and 85% right in sign). RPBE met it. Trends between faces are barely tested. No measured case had a halogen, a precursor or a large ligand, or was on Mo or a silicide.", "Against 9 binding energies of H, O and small molecules on Ru, Rh and Ir, derived from measurements, the mean absolute error was 0.33 eV (29% of the mean size) in rev-vdW-DF2, 0.49 (43%) in r²SCAN+rVV10, 0.33 (29%) in optB88-vdW and 0.29 (25%) in RPBE. In rev-vdW-DF2, all of them were too strong. RPBE's error is mostly that of NH₃ and two alkanes, which it binds too weakly or not at all. In rev-vdW-DF2, 7 differences between them of over 0.2 eV (0.61 on average) were 25% off, and 100% had the right sign. So rev-vdW-DF2 missed our pass mark (0.2 eV and 25%, with differences under 50% off and 85% right in sign). Trends between faces are barely tested. No measured case had a halogen, a precursor or a large ligand, or was on Mo or a compound."], "this_network": {"fragments": 84, "steps": {"with a saddle": 115, "with no saddle on their lowest proposed path": 1, "with an estimated top": 1, "dropped, since a fragment of theirs falls apart by itself": 1}, "layers": 14}, "how_steps_are_given": "Each functional's list is the reaction energy and the barrier (electronic, in eV), and log10 of the rate constant per second at 200, 300 and 400 °C. All are for the bare face, and count from reactants that lie apart, so crowding changes them. A rate is the constant times each reactant's coverage, and a landing's is for one site at its dose's pressure. The bonds and the prefactor are rev-vdW-DF2's, and the prefactor goes with the electronic barrier at 300 °C. The lists of fastest steps rank only scissions, chosen transfers and desorption, and not additions or most other reverse steps, which may be faster.", "cycle": {"simulation": "rev-vdW-DF2's at 400 °C", "outcome": "no growth of ZrSi2, with solid C favoured", "route": "A closed route for one unit of film, which doesn't run at any useful rate. It's pieced together from the commonest steps in any of that simulation's cycles, with a preference for taking up a co-reactant and for ordinary by-products.", "net": {"reaction": "ZrCpCl3(g) + 7/6 Si3H8(g) → ZrSi2(s) + CpH(g) + 3/2 SiCl2(g) + 25/6 H2(g)", "electronic energy, and free energy at 200, 300 and 400 °C with each gas at 1 bar, in eV": {"rev-vdW-DF2": [2.68, 0.07, -0.43, -0.92], "r²SCAN+rVV10": [3.49, 0.88, 0.39, -0.11], "optB88-vdW": [3.1, 0.49, -0.01, -0.5], "RPBE": [3.03, 0.41, -0.08, -0.58]}, "agreement": "The functionals disagree on the sign at 300 °C, where they differ by up to 0.82 eV, or 360% of its mean size."}, "doses": [{"dose": "ZrCpCl3", "sum": "ZrCpCl3(g) + CHCC* + 7/2 Si* → ZrSi2(s) + CpH(g) + 3/2 SiCl2(g) + CCC*", "steps": [{"step": "ZrCpCl3(g) → ZrCpCl3*", "rev-vdW-DF2": [-1.55, 0.0, 3.7, 3.7, 3.6], "r²SCAN+rVV10": [-1.54, 0.0, 3.7, 3.7, 3.6], "optB88-vdW": [-1.6, 0.0, 3.7, 3.7, 3.6], "RPBE": [0.1, 0.1, -3.5, -3.0, -2.7]}, {"step": "ZrCpCl3* → ZrCpCl2* + Cl*", "rev-vdW-DF2": [-1.04, 0.13, 11.3, 11.6, 11.8], "r²SCAN+rVV10": [-1.14, 0.12, 11.5, 11.7, 11.9], "optB88-vdW": [-0.93, 0.16, 11.0, 11.3, 11.6], "RPBE": [-0.81, 0.16, 11.0, 11.3, 11.5], "bonds_at_the_saddle": "Zr–Cl 2.92 Å", "log10_prefactor": 12.8}, {"step": "ZrCpCl2* → ZrCpCl* + Cl*", "rev-vdW-DF2": [0.08, 0.78, 4.5, 6.0, 7.0], "r²SCAN+rVV10": [0.02, 0.9, 3.3, 4.9, 6.1], "optB88-vdW": [0.16, 0.81, 4.2, 5.7, 6.8], "RPBE": [0.0, 0.8, 4.4, 5.8, 6.9], "bonds_at_the_saddle": "Zr–Cl 3.54 Å", "log10_prefactor": 12.8}, {"step": "ZrCpCl* → ZrCl* + (Cp)*", "note": "Its top is the highest of several saddles.", "rev-vdW-DF2": [1.06, 1.75, -4.3, -1.1, 1.1], "r²SCAN+rVV10": [1.1, 1.87, -5.6, -2.2, 0.2], "optB88-vdW": [1.05, 1.71, -3.9, -0.8, 1.4], "RPBE": [1.04, 1.67, -3.5, -0.4, 1.7], "bonds_at_the_saddle": "Zr–C 2.59 Å", "log10_prefactor": 14.3}, {"step": "CHCC* → CCC* + H*", "rev-vdW-DF2": [0.41, 1.41, -0.7, 1.7, 3.4], "r²SCAN+rVV10": [0.39, 1.49, -1.5, 1.1, 2.9], "optB88-vdW": [0.4, 1.45, -1.1, 1.4, 3.2], "RPBE": [0.48, 1.47, -1.3, 1.2, 3.0], "bonds_at_the_saddle": "C–H 1.51 Å", "log10_prefactor": 14.1}, {"step": "(Cp)* + H* → CpH*", "rev-vdW-DF2": [0.04, 1.05, 2.2, 4.1, 5.4], "r²SCAN+rVV10": [0.0, 1.12, 1.5, 3.5, 4.9], "optB88-vdW": [0.07, 1.1, 1.7, 3.7, 5.0], "RPBE": [0.11, 1.02, 2.6, 4.4, 5.6], "bonds_at_the_saddle": "C–H 1.41 Å", "log10_prefactor": 13.3}, {"step": "CpH* → CpH(g)", "rev-vdW-DF2": [1.49, 1.49, 2.8, 5.4, 7.3], "r²SCAN+rVV10": [1.72, 1.72, 0.3, 3.4, 5.5], "optB88-vdW": [1.44, 1.44, 3.3, 5.8, 7.6], "RPBE": [0.26, 0.26, 13.0, 13.1, 13.1], "log10_prefactor": 18.5}, {"step": "ZrCl* → Zr* + Cl*", "rev-vdW-DF2": [0.65, 1.32, -1.9, 0.5, 2.3], "r²SCAN+rVV10": [0.66, 1.5, -3.7, -1.0, 1.0], "optB88-vdW": [0.72, 1.37, -2.4, 0.1, 1.9], "RPBE": [0.89, 1.64, -5.3, -2.2, -0.1], "bonds_at_the_saddle": "Zr–Cl 3.28 Å", "log10_prefactor": 12.2}, {"step": "Cl* + Si* → SiCl*", "times": "3/2", "rev-vdW-DF2": [0.39, 1.03, 1.8, 3.8, 5.1], "r²SCAN+rVV10": [0.43, 1.25, -0.5, 1.8, 3.4], "optB88-vdW": [0.43, 1.02, 1.9, 3.9, 5.2], "RPBE": [0.15, 1.08, 1.3, 3.3, 4.7], "bonds_at_the_saddle": "Si–Cl 2.58 Å", "log10_prefactor": 12.8}, {"step": "SiCl* + Cl* → SiCl2*", "times": "3/2", "rev-vdW-DF2": [0.87, 1.08, 0.9, 2.9, 4.4], "r²SCAN+rVV10": [0.89, 1.23, -0.6, 1.7, 3.3], "optB88-vdW": [0.77, 1.03, 1.4, 3.4, 4.7], "RPBE": [0.78, 1.08, 1.0, 3.0, 4.4], "bonds_at_the_saddle": "Si–Cl 2.30 Å", "log10_prefactor": 12.5}, {"step": "SiCl2* → SiCl2(g)", "times": "3/2", "rev-vdW-DF2": [2.33, 2.33, -7.0, -2.9, 0.0], "r²SCAN+rVV10": [2.73, 2.73, -11.3, -6.4, -3.0], "optB88-vdW": [2.27, 2.27, -6.4, -2.4, 0.4], "RPBE": [1.68, 1.68, -0.1, 2.8, 4.8], "log10_prefactor": 17.6}, {"step": "Zr* → Zr(s)", "reaction_energy_eV": {"rev-vdW-DF2": 0.42, "r²SCAN+rVV10": 0.54, "optB88-vdW": 0.37}}, {"step": "1/2 Zr(s) + Si* → 1/2 ZrSi2(s)", "times": "2", "reaction_energy_eV": {"rev-vdW-DF2": -0.78, "r²SCAN+rVV10": -0.8, "optB88-vdW": -0.73, "RPBE": -0.72}}]}, {"dose": "Si3H8", "sum": "7/6 Si3H8(g) + CCC* → CHCC* + 25/6 H2(g) + 7/2 Si*", "steps": [{"step": "Si3H8(g) → Si3H8*", "times": "7/6", "rev-vdW-DF2": [-0.81, 0.0, 4.9, 4.9, 4.8], "r²SCAN+rVV10": [-0.77, 0.0, 4.9, 4.9, 4.8], "optB88-vdW": [-0.83, 0.0, 4.9, 4.9, 4.8], "RPBE": [0.35, 0.35, -4.2, -3.4, -2.7]}, {"step": "Si3H8* → SiH3SiHSiH3* + H*", "times": "7/6", "rev-vdW-DF2": [-1.37, 0.0, 13.0, 13.1, 13.1], "r²SCAN+rVV10": [-1.53, 0.0, 13.0, 13.1, 13.1], "optB88-vdW": [-1.25, 0.11, 11.7, 11.8, 11.8], "RPBE": [-1.37, 0.13, 11.5, 11.5, 11.6], "bonds_at_the_saddle": "Si–H 2.20 Å", "log10_prefactor": 13.1}, {"step": "SiH3SiHSiH3* → SiH3SiH* + SiH3*", "times": "7/6", "rev-vdW-DF2": [-0.92, 8.3, 9.1, 9.6], "r²SCAN+rVV10": [-1.02, 0.42, 8.5, 9.3, 9.8], "optB88-vdW": [-0.8, 0.54, 7.2, 8.2, 8.9], "RPBE": [-0.63, 0.5, 7.7, 8.6, 9.2], "bonds_at_the_saddle": "Si–Si 3.15 Å", "log10_prefactor": 13.0}, {"step": "SiH3SiH* → SiH3* + SiH*", "times": "7/6", "rev-vdW-DF2": [-0.68, 0.54, 7.3, 8.3, 9.0], "r²SCAN+rVV10": [-0.87, 0.53, 7.4, 8.4, 9.1], "optB88-vdW": [-0.69, 0.56, 7.1, 8.1, 8.9], "RPBE": [-0.78, 0.43, 8.4, 9.3, 9.8], "bonds_at_the_saddle": "Si–Si 2.57 Å", "log10_prefactor": 13.1}, {"step": "SiH3* → SiH2* + H*", "times": "7/3", "rev-vdW-DF2": [-0.27, 0.48, 8.3, 9.1, 9.6], "r²SCAN+rVV10": [-0.37, 0.5, 8.2, 9.0, 9.5], "optB88-vdW": [-0.17, 0.59, 7.2, 8.2, 8.8], "RPBE": [-0.21, 0.56, 7.5, 8.4, 9.1], "bonds_at_the_saddle": "Si–H 2.18 Å", "log10_prefactor": 13.3}, {"step": "SiH2* → SiH* + H*", "times": "7/3", "rev-vdW-DF2": [-0.47, 0.27, 10.9, 11.3, 11.6], "r²SCAN+rVV10": [-0.57, 0.28, 10.8, 11.3, 11.6], "optB88-vdW": [-0.46, 0.3, 10.6, 11.1, 11.4], "RPBE": [-0.48, 0.26, 11.0, 11.4, 11.7], "bonds_at_the_saddle": "Si–H 2.05 Å", "log10_prefactor": 13.7}, {"step": "SiH* → Si* + H*", "times": "7/2", "rev-vdW-DF2": [-0.23, 0.49, 8.5, 9.3, 9.8], "r²SCAN+rVV10": [-0.21, 0.64, 6.9, 7.9, 8.7], "optB88-vdW": [-0.22, 0.51, 8.2, 9.1, 9.7], "RPBE": [-0.18, 0.52, 8.1, 8.9, 9.6], "bonds_at_the_saddle": "Si–H 2.09 Å", "log10_prefactor": 13.6}, {"step": "CCC* + H* → CHCC*", "rev-vdW-DF2": [-0.41, 1.0, 2.8, 4.6, 5.9], "r²SCAN+rVV10": [-0.39, 1.1, 1.7, 3.7, 5.1], "optB88-vdW": [-0.4, 1.05, 2.2, 4.1, 5.5], "RPBE": [-0.48, 0.99, 2.8, 4.6, 5.9], "bonds_at_the_saddle": "C–H 1.51 Å", "log10_prefactor": 13.4}, {"step": "2 H* → H2*", "times": "25/6", "rev-vdW-DF2": [0.97, 1.3, 0.1, 2.5, 4.1], "r²SCAN+rVV10": [1.15, 1.46, -1.6, 1.0, 2.9], "optB88-vdW": [0.96, 1.33, -0.2, 2.1, 3.8], "RPBE": [0.93, 1.29, 0.2, 2.5, 4.1], "bonds_at_the_saddle": "H–H 1.20 Å", "log10_prefactor": 13.8}, {"step": "H2* → H2(g)", "times": "25/6", "rev-vdW-DF2": [0.14, 0.14, 13.0, 13.1, 13.1], "r²SCAN+rVV10": [0.17, 0.17, 13.0, 13.1, 13.1], "optB88-vdW": [0.11, 0.11, 13.0, 13.1, 13.1], "RPBE": [-0.06, 0.0, 13.0, 13.1, 13.1], "log10_prefactor": 14.3}]}]}, "competing_reactions": {"fastest_steps_of_each_reactant_and_ligand": {"ZrCpCl3*": [{"step": "ZrCpCl3* → ZrCpCl2* + Cl*", "values": "as above"}, {"step": "ZrCpCl3* + Si* → ZrCpCl2* + SiCl*", "rev-vdW-DF2": [-0.65, 0.54, 6.5, 7.5, 8.2], "r²SCAN+rVV10": [-0.71, 0.6, 5.9, 7.0, 7.8], "optB88-vdW": [-0.5, 0.64, 5.4, 6.6, 7.5], "RPBE": [-0.66, 0.5, 7.0, 7.9, 8.6], "bonds_at_the_saddle": "Zr–Cl 2.64 Å, Cl–Si 2.46 Å", "log10_prefactor": 12.3}, {"step": "ZrCpCl3* → ZrCpCl3(g)", "rev-vdW-DF2": [1.55, 1.55, 2.5, 5.2, 7.1], "r²SCAN+rVV10": [1.54, 1.54, 2.6, 5.3, 7.1], "optB88-vdW": [1.6, 1.6, 2.1, 4.8, 6.7], "RPBE": [-0.1, 0.0, 13.0, 13.1, 13.1], "log10_prefactor": 18.9}], "Si3H8*": [{"step": "Si3H8* → SiH3SiHSiH3* + H*", "values": "as above"}, {"step": "Si3H8* → SiH3SiH2SiH2* + H*", "rev-vdW-DF2": [-1.41, 0.17, 11.6, 11.8, 12.0], "r²SCAN+rVV10": [-1.62, 0.17, 11.7, 11.9, 12.0], "optB88-vdW": [-1.33, 0.25, 10.8, 11.1, 11.4], "RPBE": [-1.33, 0.24, 10.9, 11.2, 11.4], "bonds_at_the_saddle": "Si–H 1.83 Å", "log10_prefactor": 13.3}, {"step": "Si3H8* → SiH3SiH2* + SiH3*", "rev-vdW-DF2": [-1.77, 0.1, 11.3, 11.4, 11.5], "r²SCAN+rVV10": [-1.96, 0.07, 11.7, 11.7, 11.7], "optB88-vdW": [-1.62, 0.2, 10.3, 10.6, 10.8], "RPBE": [-1.59, 0.23, 10.0, 10.3, 10.5], "bonds_at_the_saddle": "Si–Si 2.37 Å", "log10_prefactor": 12.3}, {"step": "Si3H8* → Si3H8(g)", "rev-vdW-DF2": [0.81, 0.81, 9.8, 11.1, 12.0], "r²SCAN+rVV10": [0.77, 0.77, 10.1, 11.4, 12.3], "optB88-vdW": [0.83, 0.83, 9.6, 11.0, 11.9], "RPBE": [-0.35, 0.0, 13.0, 13.1, 13.1], "log10_prefactor": 18.2}], "(Cp)*": [{"step": "(Cp)* → cyclo[CCHCHCHCH]* + H*", "rev-vdW-DF2": [-0.56, 1.07, 3.6, 5.3, 6.5], "r²SCAN+rVV10": [-0.57, 1.17, 2.5, 4.4, 5.7], "optB88-vdW": [-0.52, 1.09, 3.3, 5.1, 6.3], "RPBE": [-0.41, 0.96, 4.7, 6.2, 7.3], "bonds_at_the_saddle": "C–H 1.67 Å", "log10_prefactor": 14.7}]}, "the_precursor_alone": {"about": "One dose and purge of the precursor on the clean face at 400 °C, in rev-vdW-DF2's simulation.", "gases_given_off_less_taken_up_per_nm2": {"H2(g)": 4.6, "ZrCpCl3(g)": -2.6, "ZrCl4(g)": 1.9}, "left_on_each_nm2": {"Si*": 5.1, "CCC*": 2.2, "Zr(cyclo[CCHCHCHCH])*": 0.65, "C2*": 0.55, "CHCC*": 0.34, "Zr(Cp)*": 0.13}, "one_of_its_routes": "ZrCpCl3(g) → 3/4 ZrCl4(g) + 1/4 Zr(cyclo[CCHCHCHCH])* + 3/4 CCC* + 2 H2(g) + 3/4 C2*", "steps": [{"step": "ZrCpCl3(g) → ZrCpCl3*", "values": "as above"}, {"step": "ZrCpCl3* → ZrCpCl2* + Cl*", "values": "as above"}, {"step": "ZrCpCl2* → ZrCpCl* + Cl*", "values": "as above"}, {"step": "ZrCpCl* → Zr(Cp)* + Cl*", "times": "1/4", "rev-vdW-DF2": [-0.16, 0.68, 5.6, 6.9, 7.8], "r²SCAN+rVV10": [-0.2, 0.7, 5.5, 6.8, 7.7], "optB88-vdW": [-0.13, 0.67, 5.8, 7.0, 7.9], "RPBE": [-0.24, 0.46, 8.0, 8.9, 9.5], "bonds_at_the_saddle": "Zr–Cl 3.35 Å", "log10_prefactor": 12.9}, {"step": "ZrCpCl* → ZrCl* + (Cp)*", "times": "3/4", "values": "as above"}, {"step": "Zr(Cp)* → Zr(cyclo[CCHCHCHCH])* + H*", "times": "1/4", "rev-vdW-DF2": [0.34, 1.77, -5.3, -2.3, -0.1], "r²SCAN+rVV10": [0.32, 1.88, -6.6, -3.3, -1.0], "optB88-vdW": [0.43, 1.83, -6.0, -2.9, -0.6], "RPBE": [0.74, 2.05, -8.4, -4.8, -2.3], "bonds_at_the_saddle": "C–H 2.03 Å", "log10_prefactor": 13.2}, {"step": "(Cp)* → cyclo[CCHCHCHCH]* + H*", "times": "3/4", "values": "as above"}, {"step": "cyclo[CCHCHCHCH]* → CHCHCHCHC*", "times": "3/4", "rev-vdW-DF2": [0.36, 0.97, 4.4, 6.0, 7.2], "r²SCAN+rVV10": [0.25, 1.01, 4.0, 5.7, 6.9], "optB88-vdW": [0.32, 0.98, 4.3, 6.0, 7.1], "RPBE": [0.28, 1.07, 3.3, 5.1, 6.5], "bonds_at_the_saddle": "C–C 2.09 Å", "log10_prefactor": 14.6}, {"step": "CHCHCHCHC* → CHCHC* + C2H2*", "times": "3/4", "rev-vdW-DF2": [-0.56, 0.67, 5.6, 6.8, 7.6], "r²SCAN+rVV10": [-0.6, 0.74, 4.9, 6.1, 7.0], "optB88-vdW": [-0.51, 0.76, 4.7, 6.0, 6.9], "RPBE": [-0.32, 1.0, 2.1, 3.9, 5.1], "bonds_at_the_saddle": "C–C 1.97 Å", "log10_prefactor": 12.7}, {"step": "CHCHC* → CHCC* + H*", "times": "3/4", "rev-vdW-DF2": [0.22, 1.46, -0.6, 1.8, 3.6], "r²SCAN+rVV10": [0.15, 1.52, -1.3, 1.2, 3.1], "optB88-vdW": [0.23, 1.52, -1.3, 1.3, 3.1], "RPBE": [0.3, 1.57, -1.9, 0.8, 2.7], "bonds_at_the_saddle": "C–H 1.38 Å", "log10_prefactor": 14.6}, {"step": "CHCC* → CCC* + H*", "times": "3/4", "values": "as above"}, {"step": "C2H2* → CHC* + H*", "times": "3/4", "rev-vdW-DF2": [0.2, 0.86, 5.6, 6.9, 7.9], "r²SCAN+rVV10": [0.22, 1.01, 4.0, 5.6, 6.8], "optB88-vdW": [0.19, 0.92, 4.9, 6.4, 7.4], "RPBE": [0.35, 0.99, 4.2, 5.8, 6.9], "bonds_at_the_saddle": "C–H 1.53 Å", "log10_prefactor": 14.5}, {"step": "ZrCl* + Cl* → ZrCl2*", "times": "3/4", "rev-vdW-DF2": [-0.06, 0.8, 4.3, 5.8, 6.8], "r²SCAN+rVV10": [-0.02, 0.86, 3.7, 5.2, 6.4], "optB88-vdW": [-0.09, 0.76, 4.8, 6.1, 7.2], "RPBE": [-0.01, 0.59, 6.5, 7.6, 8.4], "bonds_at_the_saddle": "Zr–Cl 3.57 Å", "log10_prefactor": 12.8}, {"step": "ZrCl2* + Cl* → ZrCl3*", "times": "3/4", "rev-vdW-DF2": [0.0, 0.9, 3.4, 5.0, 6.2], "r²SCAN+rVV10": [0.05, 1.07, 1.5, 3.5, 4.9], "optB88-vdW": [-0.07, 0.87, 3.6, 5.2, 6.4], "RPBE": [0.04, 0.98, 2.5, 4.3, 5.6], "bonds_at_the_saddle": "Zr–Cl 3.36 Å", "log10_prefactor": 12.9}, {"step": "ZrCl3* + Cl* → ZrCl4*", "times": "3/4", "rev-vdW-DF2": [0.67, 0.88, 3.5, 5.2, 6.3], "r²SCAN+rVV10": [0.8, 0.85, 3.9, 5.5, 6.6], "optB88-vdW": [0.62, 0.77, 4.7, 6.1, 7.1], "RPBE": [0.74, 0.74, 4.6, 6.1, 7.1], "bonds_at_the_saddle": "Zr–Cl 3.19 Å", "log10_prefactor": 12.9}, {"step": "ZrCl4* → ZrCl4(g)", "times": "3/4", "rev-vdW-DF2": [1.64, 1.64, 0.9, 3.8, 5.8], "r²SCAN+rVV10": [1.64, 1.64, 1.0, 3.8, 5.8], "optB88-vdW": [1.61, 1.61, 1.2, 4.0, 6.0], "RPBE": [-0.02, 0.0, 13.0, 13.1, 13.1], "log10_prefactor": 18.2}, {"step": "CHC* → C2* + H*", "times": "3/4", "rev-vdW-DF2": [-0.05, 1.24, 1.3, 3.4, 4.9], "r²SCAN+rVV10": [-0.19, 1.27, 1.0, 3.1, 4.7], "optB88-vdW": [-0.07, 1.27, 1.1, 3.2, 4.7], "RPBE": [0.05, 1.32, 0.4, 2.7, 4.3], "bonds_at_the_saddle": "C–H 1.63 Å", "log10_prefactor": 14.3}, {"step": "2 H* → H2*", "times": "2", "values": "as above"}, {"step": "H2* → H2(g)", "times": "2", "values": "as above"}]}, "by_thermodynamics": {"about": "Each reactant's most favourable overall reaction by itself or with the film, whatever its rate, among the calculated solids and this network's gases, by rev-vdW-DF2's free energy at 300 °C.", "ZrCpCl3": {"reaction": "21/4 ZrSi2(s) + ZrCpCl3(g) → 11/2 ZrSi(s) + 5 SiC(s) + 3/4 ZrCl4(g) + 5/2 H2(g)", "electronic energy, and free energy at 200, 300 and 400 °C with each gas at 1 bar, in eV": {"rev-vdW-DF2": [-2.06, -3.41, -3.58, -3.75], "r²SCAN+rVV10": [-2.78, -4.14, -4.31, -4.47], "optB88-vdW": [-2.51, -3.87, -4.03, -4.2], "RPBE": [-0.85, -2.2, -2.37, -2.54]}, "agreement": "The functionals agree on the sign at 300 °C, where they differ by up to 1.94 eV, or 54% of its mean size."}, "Si3H8": {"reaction": "Si3H8(g) → 3 Si(s) + 4 H2(g)", "electronic energy, and free energy at 200, 300 and 400 °C with each gas at 1 bar, in eV": {"rev-vdW-DF2": [-0.87, -2.29, -2.55, -2.82], "r²SCAN+rVV10": [-0.72, -2.15, -2.41, -2.68], "optB88-vdW": [-0.78, -2.2, -2.47, -2.74], "RPBE": [-0.21, -1.63, -1.89, -2.16]}, "agreement": "The functionals agree on the sign at 300 °C, where they differ by up to 0.66 eV, or 28% of its mean size."}}, "decomposition_in_the_gas": {"method": "Single points in Gaussian bases in our DFT code, on PBE0-D3(BJ) structures, for the single steps that a search with the learned potential OrbMol-v2 found likeliest. Saddles have transition-state theory's rates, and bonds that break without one a ceiling, from rejoining at every collision. The rates are for 10 Pa of the vapour in 100 Pa of N2, and are forward ones alone, so less is lost where the products rejoin. Surfaces, chains and routes of several steps aren't counted, and can be far faster. Against 5 measured rates of silanes' and aluminium alkyls' eliminations at high pressure, the rates were off by a mean factor of 18.1 in ωB97M-V, 19.8 in PBE0-D3(BJ) and 86.0 in r²SCAN-D4. As free-energy barriers, in ωB97M-V, 8 differences between them of over 0.2 eV (0.68 on average) were 29% off, and 100% had the right sign. So ωB97M-V missed our pass mark (tenfold, with differences under 50% off and 85% right in sign). No transition metal's rate was checked, nor the slowing at low pressure. These rates aren't in the simulation.", "ZrCpCl3": {"fastest_at_400_°C": "ZrCpCl3 → ZrCl3 + Cp", "log10 of a ceiling on the calculated channels' forward rate per second at 200, 300 and 400 °C": {"ωB97M-V": [-26.3, -18.4, -12.9], "PBE0-D3(BJ)": [-25.7, -17.9, -12.4], "r²SCAN-D4": [-24.3, -16.7, -11.4], "ωB97M(2)": [-27.6, -19.5, -13.8], "CCSD(T)": [-27.1, -19.1, -13.4]}}, "Si3H8": {"fastest_at_400_°C": "Si3H8 → SiH3SiH + SiH4", "log10 of a ceiling on the calculated channels' forward rate per second at 200, 300 and 400 °C": {"ωB97M-V": [-6.4, -2.3, 0.6], "PBE0-D3(BJ)": [-8.8, -4.2, -1.2], "r²SCAN-D4": [-8.9, -4.2, -1.1], "ωB97M(2)": [-6.9, -2.7, 0.2], "CCSD(T)": [-7.0, -2.7, 0.2]}}}}, "simulated_growth": {"about": "Simulated every 25 °C. Growth is the metal's atoms a nm² in the last cycle, and counts from 0.15. It's unlimited, as in chemical vapour deposition, if it's over 30 or if a dose of the precursor by itself still deposits over a quarter as much after 200 to 1,900 s of it, on the shared steps, which lack any traps or routes that this cycle's add. That deposit may then still be changing, by tenfold or more. What one reactant deposits otherwise is named at about that share, and etching is a net loss of the metal. Such rates assume an endless supply of gas. Self-limited growth needn't be saturated, since the cycle may clear the residues that stop a reactant by itself. A window is where growth is self-limited, the metal's share of the deposit is within 9 at.% of the film's, the precursor doesn't go on depositing with its residues, and no foreign solid is named. One is named only if it's favoured at the end of every dose (in unlimited growth, of the precursor's), among the elements and the incomplete set of compounds, nearly all binary, that were calculated. The face also has to hold over one atom a nm² of each of its foreign elements, even if only in whole ligands, so a solid may be favoured within a window too. Of several, the one that gains most for each of its atoms is named, though another may be more stable. All four functionals put every checked deposition from a halide, a carbonyl or RuO4 too far uphill, by about half of its enthalpy's mean size, so a lack of growth, or etching, may be false even where they agree.", "doubt": "The precursor's carbon has no sink in the model's main runs, so any that stays shuts the face, and limits the growth by assumption. A lack of deposition by the precursor alone, or a window's upper end, is therefore no sign that it's stable. In the other limit, if its carbon can also become graphite with no barrier, which may be too easy, the precursor alone first goes on depositing at 450 °C in rev-vdW-DF2. Only bare C atoms and chains become graphite, so any other fragments can jam the face, and delay that by over 100 K.", "rev-vdW-DF2": {"outcomes": {"50 °C": "no growth of ZrSi2", "75 to 350 °C": "no growth of ZrSi2, with solid SiC favoured", "375 to 450 °C": "no growth of ZrSi2, with solid C favoured", "475 to 650 °C": "no growth of ZrSi2, with solid SiC favoured"}, "°C": [100, 150, 200, 250, 300, 350, 400], "Zr in a cycle": [0, 0, 0, 0, 0, 0, 0], "Si in a cycle": [0, 0, 0, 0, 0.0069, 0, 0], "Zr from the precursor alone, with no sink for its carbon": [0, 0, 0, 0, 0, 0, 0], "Zr from the precursor alone, if its residues can form solids, and its carbon graphite, with no barrier": [0, 0, 0, 0, 0.011, 0.0082, 0.016], "C left in broken ligands by its first dose": [0, 0, 0, 0.0075, 0.15, 1.7, 12], "at_400_°C_where_the_cycles_give_no_growth": {"left_on_each_nm2": {"Si*": 16, "CCC*": 4.6, "Zr(cyclo[CCHCHCHCH])*": 0.43, "CHCC*": 0.054}, "most_limiting_step": "None was confirmed. Making Zr(cyclo[CCHCHCHCH])* → Zr* + cyclo[CCHCHCHCH]* ten times faster both ways raises the growth a few cycles later from 0.0016 to 0.012, the most of 19 tried that pile up no residue, but that gain fades. Over the last 20 of 200 more cycles the mean growth is 1.9e-05 with that haste, and 0.00078 without. No other step was followed so long."}}, "r²SCAN+rVV10": {"outcomes": {"50 to 75 °C": "no growth of ZrSi2", "100 to 650 °C": "no growth of ZrSi2, with solid SiC favoured"}, "°C": [100, 150, 200, 250, 300, 350, 400], "Zr in a cycle": [0, 0, 0, 0, 0, 0, 0], "Si in a cycle": [0, 0, 0, 0, 0, 0, 0], "Zr from the precursor alone, with no sink for its carbon": [0, 0, 0, 0, 0, 0, 0], "Zr from the precursor alone, if its residues can form solids, and its carbon graphite, with no barrier": [0, 0, 0, 0, 0, 0.01, 0.0061], "C left in broken ligands by its first dose": [0, 0, 0, 0, 0.022, 0.24, 3.7], "at_400_°C_where_the_cycles_give_no_growth": {"left_on_each_nm2": {"Si*": 16, "CCC*": 4.2, "Zr(cyclo[CCHCHCHCH])*": 0.57, "C*": 0.18}, "most_limiting_step": "Zr(cyclo[CCHCHCHCH])* → Zr* + cyclo[CCHCHCHCH]*, in the dose and purge of Si3H8. Its barrier on the bare face is 2.50 eV. Made ten times faster both ways, it raises the growth a few cycles later from 0.00041 to 0.002, the most of 18 tried that pile up no residue. Over the last 20 of 200 more cycles the mean growth is 0.001 with that haste, and 0.00026 without. It makes a bare adatom, which real growth may not need."}}, "optB88-vdW": {"outcomes": {"50 to 350 °C": "no growth of ZrSi2, with solid SiC favoured", "375 to 425 °C": "no growth of ZrSi2, with solid C favoured", "450 to 650 °C": "no growth of ZrSi2, with solid SiC favoured"}, "°C": [100, 150, 200, 250, 300, 350, 400], "Zr in a cycle": [0, 0, 0, 0, 0, 0, 0], "Si in a cycle": [0, 0, 0, 0, 0.0069, 0, 0], "Zr from the precursor alone, with no sink for its carbon": [0, 0, 0, 0, 0, 0, 0], "Zr from the precursor alone, if its residues can form solids, and its carbon graphite, with no barrier": [0, 0, 0, 0, 0.011, 0.0085, 0.057], "C left in broken ligands by its first dose": [0, 0, 0, 0.0082, 0.12, 1.2, 11], "at_400_°C_where_the_cycles_give_no_growth": {"left_on_each_nm2": {"Si*": 16, "CCC*": 5.0, "Zr(cyclo[CCHCHCHCH])*": 0.14, "CHCC*": 0.061}, "most_limiting_step": "None was confirmed. Making Zr(cyclo[CCHCHCHCH])* → Zr* + cyclo[CCHCHCHCH]* ten times faster both ways raises the growth a few cycles later from 0.0015 to 0.0071, the most of 22 tried that pile up no residue, but that gain fades. Over the last 20 of 200 more cycles the mean growth is 1.1e-08 with that haste, and 0.00022 without. No other step was followed so long."}}, "RPBE": {"outcomes": {"50 to 450 °C": "no growth of ZrSi2", "475 °C": "no growth of ZrSi2, with solid SiC favoured", "500 to 650 °C": "no growth of ZrSi2, with solid C favoured"}, "°C": [100, 150, 200, 250, 300, 350, 400], "Zr in a cycle": [0, 0, 0, 0, 0, 0, 0], "Si in a cycle": [0, 0, 0, 0, 0, 0, 0], "Zr from the precursor alone, with no sink for its carbon": [0, 0, 0, 0, 0, 0, 0], "Zr from the precursor alone, if its residues can form solids, and its carbon graphite, with no barrier": [0, 0, 0, 0, 0, 0, 0], "C left in broken ligands by its first dose": [0, 0, 0, 0, 0, 0, 0], "at_400_°C_where_the_cycles_give_no_growth": {"left_on_each_nm2": {"Si*": 6.6, "C*": 0.42}, "most_limiting_step": "The face is still slowly filling with C, of which the doses remove less than they bring."}}, "rev-vdW-DF2, if every adsorbate crowds every other": {"50 to 350 °C": "no growth of ZrSi2", "375 to 450 °C": "no growth of ZrSi2, with solid C favoured", "475 to 650 °C": "no growth of ZrSi2"}, "rev-vdW-DF2, if a metal atom can join or leave the film with one halogen, as at a kink": {"50 °C": "no growth of ZrSi2", "75 to 650 °C": "no growth of ZrSi2, with solid SiC favoured"}}, "one_simulated_cycle": {"about": "Cycle 100 of rev-vdW-DF2's simulation at 400 °C, on each nm². Only the largest amounts are given.", "doses": [{"dose": "ZrCpCl3", "gases_given_off_less_taken_up": {}, "left_after_its_purge": {"Si*": 16, "CCC*": 4.6, "Zr(cyclo[CCHCHCHCH])*": 0.43, "CHCC*": 0.051}, "change_in_solids": {}}, {"dose": "Si3H8", "gases_given_off_less_taken_up": {"H2(g)": 0.0054}, "left_after_its_purge": {"Si*": 16, "CCC*": 4.6, "Zr(cyclo[CCHCHCHCH])*": 0.43, "CHCC*": 0.054}, "change_in_solids": {}}]}, "simulated_window_up_to_400_°C": {"rev-vdW-DF2": "none", "r²SCAN+rVV10": "none", "optB88-vdW": "none", "RPBE": "none", "agreement": "No functional has one.", "rev-vdW-DF2, if every adsorbate crowds every other": "none", "rev-vdW-DF2, if a metal atom can join or leave the film with one halogen, as at a kink": "none"}}